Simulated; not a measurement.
{"title": "Further dissociation, on bare Rh(111): first MoCl₅ dissociates at its bond to Cl; and in this step the fragment gives Cl to the face", "sort": "further dissociation", "process": "Steps of this sort occur in chemical vapour and atomic layer deposition. These molecules and this surface are one of many combinations that were calculated for comparison, and need not be a working process.", "equation": "MoCl₄* → MoCl₃* + Cl*", "notation": "A star marks what is bound to the surface.", "surface": "bare Rh(111), carrying the product of MoCl₅ → MoCl₄* + Cl*. Its Mo atom is bonded to three Rh of the face's own", "molecules": ["MoCl₅, molybdenum pentachloride"], "series": [{"series": "on several surfaces: first MoCl₅ dissociates at its bond to Cl; and in this step the fragment gives Cl to the face", "what_changes": "the surface", "here": "bare Rh(111)"}, {"series": "on bare Rh(111): first MCl₅ dissociates at its bond to Cl; and in this step the fragment gives Cl to the face", "what_changes": "the central atom M", "here": "Mo"}, {"series": "on bare Rh(111): first a precursor of Mo dissociates at its bond to Cl; and in this step the fragment gives Cl to the face", "what_changes": "the rest of the precursor", "here": "MoCl₅"}, {"series": "on bare Rh(111): MoCl₅ loses one Cl after another, the first as it arrives from the gas", "what_changes": "the number of ligands already lost", "here": 1}], "method": {"slab": "The slab was cut from the bulk crystal, with 4 atomic layers. The lowest 2 are held at the bulk's places. The cell has r²SCAN+rVV10's own lattice constants. For this record DFT relaxed all but the 32 held atoms of the slab's 70 (MoRh₆₄Cl₅), in a periodic cell of 10.71 by 10.71 Å at 120° (0.99 nm²) that is 22.5 Å high.", "dft": "Plane-wave PAW DFT in our DFT code, with a cutoff of 510 eV (around which the plane waves fade out), a 3×3 mesh of k-points centred on Γ, Gaussian smearing of 0.2 eV and a dipole correction. Structures were converged on r²SCAN+rVV10's own forces, to 0.03 eV/Å unless a doubt says otherwise, by our optimiser, in which a learned potential only chooses the next point. Each energy is then a single point with a search for lower electronic states, magnetic ones included. That search keeps the metal's magnetic order.", "search": "Paths were searched with the potential PET-MAD (PET-MAD-S 1.6, learned from r²SCAN without spin), with D3(BJ) added. From 12 choices of reacting atoms it relaxed 203 poses with the bonds half made, tried to climb from 29 of them to saddles, and drove the bonds from 20 other starts, and found 32 paths, repeats included. The choices were of these sorts: towards a Rh atom bonded to one Cl and nine Rh; towards a Rh atom bonded to one Mo and nine Rh; towards a Rh atom bonded to one Cl, one Mo and nine Rh; towards a Rh atom bonded to nine Rh. A second learned potential made 138 further searches for saddles. 2 of the lowest paths were then tried in DFT. The record gives one that runs downhill from the gas if there is one, and otherwise the lowest, preferring those without side reactions. Each saddle has a negative curvature in DFT, and was followed down on both sides. A lower path, or another reaction altogether, may exist.", "zero_point_terms": "They are harmonic, from the vibrations of 8 atoms at and around the reacting bonds, with all the others held. Each is for r²SCAN+rVV10's own states, and needn't suit a method whose value is between others.", "warnings": "The optimiser's points go through the program's interface for dynamics, which can warn of a trajectory's energy whenever the search jumps to an unrelated structure. A real change of electronic state at a given structure shows against its single point, and is then listed as a doubt."}, "known_errors": ["This sort of step hasn't been checked against measurements. Where 17 of our saddles' energies from the gas were set against experiments, mostly for small molecules on silicon and metals, r²SCAN+rVV10 was off by 0.38 eV on average (70% of their mean size), and too low in 16. On the same structures the error was 0.30 eV (55%) in rev-vdW-DF2, 0.28 eV (51%) in RPBE.", "In 97 random steps of this kind, searched with one potential, a second search with twice the tries found a path more than 0.1 eV lower, or one with no barrier, in 16, where barriers averaged 0.9 eV. Three slower ones hadn't ended, and neither search can find a mechanism that wasn't among its routes.", "On our structures, mostly of non-metals, VASP's single points repeated 133 of r²SCAN+rVV10's barriers to 0.008 eV on average (1% of their mean size), and 159 reaction energies to 0.012 eV (1%). A finer k-mesh moved such values by under 0.01 eV on average (under 1%), and by 0.17 eV at most.", "Energies are electronic ones, extrapolated to no smearing, with no zero-point, thermal or entropy terms and no spin–orbit coupling. They hold for this slab and coverage, and the slab's size wasn't varied for this case."], "doubts": ["Some of these results are doubtful; see the notes after them."], "reacting_bonds": {"site_and_mechanism": "towards a Rh atom bonded to nine Rh", "bonds_to_break": ["Mo65–Cl70"], "pairs_that_the_search_drew_together": ["Cl70–Rh49"]}, "outcome": "One saddle was found on the path.", "values": [{"quantity": "barrier", "definition": "The energy of the saddle less that of the surface before the step.", "eV": {"r²SCAN+rVV10": 0.3, "rev-vdW-DF2": 0.3, "RPBE": 0.25}, "agreement": "The slab's 2 methods with dispersion span 0.00 eV, or 0% of r²SCAN+rVV10's value.", "zero_point_term_to_add_eV": {"r²SCAN+rVV10": -0.01}}, {"quantity": "reverse barrier", "definition": "The energy of the saddle less that of the path's end.", "eV": {"r²SCAN+rVV10": 0.04, "rev-vdW-DF2": 0.02, "RPBE": 0.03}, "agreement": "The slab's 2 methods with dispersion span 0.02 eV.", "zero_point_term_to_add_eV": {"r²SCAN+rVV10": -0.01}}, {"quantity": "reaction energy", "definition": "The energy of the path's end less that of the surface before the step. It's negative where the step releases energy. The product is the minimum in which this path ends, and may not be the lowest.", "eV": {"r²SCAN+rVV10": 0.26, "rev-vdW-DF2": 0.28, "RPBE": 0.21}, "zero_point_term_to_add_eV": {"r²SCAN+rVV10": -0.01}}, {"quantity": "reaction energy to the lowest product found", "definition": "The same equation's energy, to the lowest product of a separate search over sites and conformers, which a learned potential proposed and DFT relaxed. No path to that product was calculated. This case's series take this value. Its route or site, before it relaxed: towards a Rh atom bonded to one Cl, one Mo and nine Rh. In it Mo65 is bonded to Cl69, Rh59, Rh60, Cl70, Cl67, Rh64 and Rh55; Cl68 is bonded to Rh57, Rh62 and Rh58.", "eV": {"r²SCAN+rVV10": -0.09, "rev-vdW-DF2": -0.27, "RPBE": -0.34}}], "rate_constants": {"about": "log₁₀ of rates in s⁻¹ over one saddle at one site, by harmonic transition-state theory. Each takes its method's energies, and r²SCAN+rVV10's quantum vibrations of the atoms that the zero-point terms cover, with those under 50 cm⁻¹ raised to that. The spread is that of the methods with dispersion. It isn't the whole error, since tunnelling, other paths, anharmonic motion and the other atoms' entropy are left out. None is given where a barrier is too low for the theory, or from a molecule that the method binds by under 3kT. They haven't been checked against measurements, and aren't rates of growth or etching.", "tables": [{"of": "From the surface before the step over the saddle.", "rates": [{"celsius": 100, "log10_per_second": {"r²SCAN+rVV10": 8.8, "rev-vdW-DF2": 8.9, "RPBE": 9.5}, "spread_in_decades": 0.1}, {"celsius": 200, "log10_per_second": {"r²SCAN+rVV10": 9.7, "rev-vdW-DF2": 9.7, "RPBE": 10.2}, "spread_in_decades": 0.0}, {"celsius": 300, "log10_per_second": {"r²SCAN+rVV10": 10.2, "rev-vdW-DF2": 10.2, "RPBE": 10.7}, "spread_in_decades": 0.0}, {"celsius": 400, "log10_per_second": {"r²SCAN+rVV10": 10.6, "rev-vdW-DF2": 10.6, "RPBE": 11.0}, "spread_in_decades": 0.0}]}]}, "notes": ["Where two minima follow each other on the path, the saddle between them wasn't located. They can differ in conformation or in bonding.", "In rev-vdW-DF2 the atoms' moments differ much from r²SCAN+rVV10's in the surface before the step, the saddle and the path's end.", "In RPBE the atoms' moments differ much from r²SCAN+rVV10's in the surface before the step, the saddle and the path's end."], "states": {"about": "All of these are r²SCAN+rVV10's, unless a key names another method. An atom's number is its place in the cell, and a bonded neighbour is any atom within about 1.3 times the sum of the covalent radii, which at a saddle can be a mere contact. Energies count from the surface before the step, with any arriving gas far away. An imaginary wavenumber is from DFT's curvature along a direction that the optimiser's model gave, so its size is a lower limit. Atoms' moments are Hirshfeld's. A d band's centre is taken from 10 eV below the Fermi level to 5 eV above. The dipole is the whole cell's, and is positive where its positive end is on top.", "in_order": [{"state": "the surface before the step", "is": "a minimum", "energy_eV": 0.0, "lengths_Å": {"Mo65–Cl70": 2.39, "Cl70–Rh49": 3.53}, "bonded_neighbours_Å": {"Rh49": "9 Rh at 2.63 to 2.69", "Mo65": "Rh59 2.30, Rh60 2.79, Rh64 2.80, Cl68 2.39, Cl70 2.39, Cl69 2.49, Cl67 2.49", "Cl70": "Mo65 2.39, Rh64 2.41"}, "bader_charges_e": {"Rh49": -0.02, "Mo65": 1.42, "Cl70": -0.49}, "moments_muB": {"cell": 3.82, "Rh49": -0.42, "Mo65": 1.19, "Cl70": 0.04}, "work_function_eV": 5.04, "d_band_centres_from_the_fermi_level_eV": {"Rh49": -2.03, "Mo65": -0.77}, "cell's_moment_by_method_muB": {"r²SCAN+rVV10": 3.8, "rev-vdW-DF2": 1.0, "RPBE": 1.1}, "dipole_e_Å": 0.1}, {"state": "the path's start", "is": "a minimum", "energy_eV": 0.0, "lengths_Å": {"Mo65–Cl70": 2.39, "Cl70–Rh49": 3.53}}, {"state": "intermediate 1", "is": "a minimum", "energy_eV": -0.02, "lengths_Å": {"Mo65–Cl70": 2.43, "Cl70–Rh49": 3.41}, "other_bonds_since_the_reactants": "Rh55–Cl69 and Rh58–Cl67 parted"}, {"state": "the saddle", "is": "a saddle", "energy_eV": 0.3, "lengths_Å": {"Mo65–Cl70": 3.02, "Cl70–Rh49": 2.62}, "imaginary_wavenumber_per_cm": 94, "bonded_neighbours_Å": {"Rh49": "9 Rh at 2.61 to 2.72, Cl70 2.62", "Mo65": "Rh59 2.26, Rh64 2.70, Rh60 2.94, Rh63 3.22, Cl68 2.36, Cl67 2.37, Cl69 2.52", "Cl70": "Rh64 2.36, Rh49 2.62, Rh61 2.68"}, "bader_charges_e": {"Rh49": 0.05, "Mo65": 1.41, "Cl70": -0.46}, "moments_muB": {"cell": 3.82, "Rh49": -0.28, "Mo65": 1.2, "Cl70": -0.02}, "work_function_eV": 5.13, "dipole_e_Å": 0.05, "other_bonds_since_the_reactants": "Rh61–Cl70 formed, and Rh55–Cl69 and Rh58–Cl67 parted"}, {"state": "the path's end", "is": "a minimum", "energy_eV": 0.26, "lengths_Å": {"Mo65–Cl70": 3.5, "Cl70–Rh49": 2.43}, "bonded_neighbours_Å": {"Rh49": "Cl70 2.43, 9 Rh at 2.60 to 2.74", "Mo65": "Rh59 2.21, Rh64 2.75, Rh63 3.04, Rh60 3.16, Cl67 2.35, Cl68 2.36, Cl69 2.51", "Cl70": "Rh64 2.41, Rh49 2.43, Rh61 2.48"}, "bader_charges_e": {"Rh49": 0.07, "Mo65": 1.4, "Cl70": -0.42}, "moments_muB": {"cell": 4.15, "Rh49": -0.2, "Mo65": 1.25, "Cl70": -0.02}, "work_function_eV": 5.09, "dipole_e_Å": 0.07, "other_bonds_since_the_reactants": "Rh61–Cl70 formed, and Rh55–Cl69 and Rh58–Cl67 parted"}]}, "structures": {"about": "Positions in Å of the reacting groups and the atoms that hold them, with the vacuum along +z. The slab is periodic in its plane, so two bonded atoms may be printed a cell apart. The minima and saddles are r²SCAN+rVV10's.", "the path's start": "Rh49 10.71 6.20 12.49; Rh59 8.03 1.54 12.38; Rh60 6.68 3.91 12.66; Rh61 8.04 6.22 12.49; Rh63 10.74 1.52 12.52; Rh64 9.40 3.90 12.66; Mo65 8.03 2.35 14.54; Cl67 9.79 0.60 14.73; Cl68 6.37 4.00 15.05; Cl69 6.27 0.60 14.74; Cl70 9.70 3.99 15.05", "the saddle": "Rh49 10.73 6.21 12.52; Rh59 8.02 1.52 12.43; Rh60 6.64 3.89 12.62; Rh61 8.01 6.22 12.52; Rh63 10.73 1.52 12.59; Rh64 9.36 3.86 12.55; Mo65 8.28 2.35 14.51; Cl67 10.39 1.45 15.08; Cl68 6.40 3.66 15.07; Cl69 7.05 0.20 14.94; Cl70 9.42 5.15 14.53", "the path's end": "Rh49 10.74 6.22 12.52; Rh59 8.00 1.50 12.42; Rh60 6.65 3.89 12.59; Rh61 8.01 6.22 12.52; Rh63 10.72 1.51 12.62; Rh64 9.37 3.85 12.61; Mo65 8.41 2.10 14.51; Cl67 10.54 1.35 15.13; Cl68 6.61 3.52 15.08; Cl69 7.16 -0.03 14.95; Cl70 9.43 5.45 14.41"}, "notes_on_the_results": {"doubts": ["In r²SCAN+rVV10 this slab is slightly lower with weak magnetic moments, which are probably an artefact of the functional."]}, "run_times": ["search for the lowest product with the learned potential PET-MAD and D3(BJ), 2 runs (70 atoms): 204 to 289 s each on 16 vCPUs (AMD EPYC, Intel Xeon).", "first guesses at the step's saddles with the learned potential PET-MAD and D3(BJ), 2 runs (70 atoms): 490 to 568 s each on 16 vCPUs (AMD EPYC).", "relaxations with a learned potential, and not DFT, 2 runs (70 atoms): 6 to 127 s each on one shared H100.", "checks of the proposed structures with the learned potential PET-MAD and D3(BJ), 3 runs (70 atoms): 17 to 107 s each on 8 vCPUs (AMD EPYC, Intel Xeon).", "r²SCAN+rVV10 relaxation in our DFT code, with the learned potential PET-MAD choosing the steps, 11 runs (64 to 70 atoms): 109 to 4,144 s each on 16 vCPUs (AMD EPYC, Intel Xeon).", "r²SCAN+rVV10 single point in our DFT code, with a search for lower electronic states, 15 runs (64 to 70 atoms): 333 to 1,765 s each on 16 vCPUs (AMD EPYC, AMD EPYC 9755, Intel Xeon, Intel Xeon 6975P-C, Intel Xeon Platinum 8259CL).", "r²SCAN+rVV10 relaxation of a molecule in our DFT code, with the learned potential PET-MAD choosing the steps (6 atoms): 71 s on 8 vCPUs (AMD EPYC).", "r²SCAN+rVV10 single point of a molecule in our DFT code, with a search for lower electronic states (6 atoms): 48 s on 8 vCPUs (AMD EPYC).", "search for the step's paths with the learned potential PET-MAD and D3(BJ) (70 atoms): 2,231 s on 16 vCPUs (AMD EPYC).", "searches for saddles and their ends with a learned potential, and not DFT, 3 runs (70 atoms): 10 to 41 s each on one shared H100.", "turning groups about their bonds, with no energies: 3 s on 4 vCPUs (AMD EPYC).", "r²SCAN+rVV10 search for saddles and their ends in our DFT code, with the learned potential PET-MAD choosing the steps (70 atoms): 54,584 s on 16 vCPUs (Intel Xeon).", "rev-vdW-DF2 single point in our DFT code, with a search for lower electronic states, 2 runs (70 atoms): 213 to 502 s each on 16 vCPUs (AMD EPYC, Intel Xeon).", "RPBE single point in our DFT code, with a search for lower electronic states, 2 runs (70 atoms): 266 to 366 s each on 16 vCPUs (Intel Xeon).", "rev-vdW-DF2 single points on 2 structures in our DFT code, with a search for lower electronic states (70 atoms): 543 s on 16 vCPUs (Intel Xeon).", "RPBE single points on 2 structures in our DFT code, with a search for lower electronic states (70 atoms): 601 s on 16 vCPUs (Intel Xeon).", "r²SCAN+rVV10 force constants by finite differences in our DFT code, 3 runs (70 atoms): 3,665 to 6,326 s each on 16 vCPUs (Intel Xeon)."]}